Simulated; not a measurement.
{"formula": "Pd7Au2", "space_group": "P-31m", "property": "magnetic ground state among collinear orders", "method": {"name": "r²SCAN", "program": "dft", "known_error": "On metals with no moment on V to Ni or in an f shell in our tests, it told rightly whether a magnet has a net moment or is an antiferromagnet in 4 of 7, gave moments to 7 of 18 that have no magnetic order, and made weak magnets' moments several times too large. Its competing phases and elements may have used any of our builds. Put on one zero, their energies agreed within 0.13 meV per atom in nine of ten, but about one magnetic run in fifty ended in another state."}, "notes": ["The moments are spins alone, and a site's is that within a sphere whose radius is about 0.4 of its atom's shortest bond.", "A label such as Pd1 counts that element's sites, in the structure's order.", "The values with spin–orbit coupling rest on a further run, with no atom moved and the spins started along c. All the others leave it out."], "caution": "Some of these results are doubtful; see the notes after them.", "structure": {"cell": {"a": 4.844, "c": 6.874}, "sites": [["Pd", "1a", 0, 0, 0], ["Pd", "6k", 0.3319, 0, 0.3368], ["Au", "2c", "1/3", "2/3", 0]], "relaxed_in": "r²SCAN", "starting_structure": "a calculated one from the Alexandria database"}, "values": {"magnetic_order": "ferromagnetic", "kind_of_order_is_decided_in_this_method": false, "net_moment_μB_per_formula_unit": 1.97, "magnetisation_T": 0.16, "site_moments_μB": {"Pd1": 0.18, "Pd2": 0.31}, "spin_polarisation_at_fermi_level_percent": -54, "with_spin_orbit": {"sizes_of_spin_moments_μB": {"Pd": 0.25}, "net_spin_moment_μB_per_formula_unit": 1.72}, "without_it_on_the_same_k_points": {"sizes_of_spin_moments_μB": {"Pd": {"from": 0.2, "to": 0.32}}, "net_spin_moment_μB_per_formula_unit": 2.06}, "list_of_orders": [{"order": "parallel spins", "energy_meV_per_magnetic_atom": 0}, {"order": "spins opposed in all of the Pd2–Pd2 pairs at 4.90 Å (0.2 μB on only 6/7 of the Pd)", "energy_meV_per_magnetic_atom": 3.0}, {"order": "no moments", "energy_meV_per_magnetic_atom": 5.1}]}, "ground_state": {"method": "r²SCAN", "program": "dft", "energy_above_hull_meV_per_atom": 17}, "notes_on_the_results": {"notes": ["By their coarse meshes of k-points, the list's energies can be several meV off.", "The polarisation is averaged over about 0.1 eV, and is negative since it favours the minority spin.", "The magnetic order is undecided, since the lowest states are too close to rank with confidence. One of them has opposed spins and no net moment, and the values are for another. DFT often gives a metal weak moments that the real one lacks, so this one's may not be real.", "This is the lowest state found from nine collinear starts. The list's distances and energies, per Pd, are from rougher runs with fewer k-points, on the structure relaxed from parallel spins. With the full k-points, and relaxed only where that promised a gain, the best other state lies 2.4 meV per Pd higher."]}}